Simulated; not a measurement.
{"formula": "C10H8CdCl2N2", "space_group": "C2/c", "property": "electric field gradients and quadrupole couplings", "method": {"name": "r²SCAN+rVV10", "program": "dft", "known_error": "In our tests on 74 crystals, 83 quadrupole couplings of various elements lay typically 10% from the measured ones, and within 25% four times in five, though small ones can be far off."}, "notes": ["The gradients are for atoms at rest. Vzz is the tensor's principal value of largest size. A coupling is the size of eQVzz/h, for the isotope's tabulated quadrupole moment Q (Stone, IAEA, INDC(NDS)-0833, 2021). A site's number counts its element's sites in the structure's order.", "Our tests had no ²H, and no ¹⁴N in a molecule. Where water or a CH₃, NH₃ or NH₄ group turns, a measured coupling is an average, and can be far smaller.", "The remaining notes are on the crystal's structure and ground state.", "The gap in r²SCAN+rVV10 is typically 20 to 30% too narrow, by our tests."], "values": {"sites": {"N": {"Vzz_1e21_V_per_m2": -7.58, "asymmetry": 0.16, "isotope": "14N", "quadrupole_coupling_size_MHz": 3.75, "highest_NQR_line_MHz": 2.96}, "H1": {"Vzz_1e21_V_per_m2": 2.82, "asymmetry": 0.06, "isotope": "2H", "quadrupole_coupling_size_MHz": 0.195, "highest_NQR_line_MHz": 0.149}, "H2": {"Vzz_1e21_V_per_m2": 2.74, "asymmetry": 0.07, "isotope": "2H", "quadrupole_coupling_size_MHz": 0.189, "highest_NQR_line_MHz": 0.145}, "H3": {"Vzz_1e21_V_per_m2": 2.86, "asymmetry": 0.03, "isotope": "2H", "quadrupole_coupling_size_MHz": 0.197, "highest_NQR_line_MHz": 0.15}, "H4": {"Vzz_1e21_V_per_m2": 2.75, "asymmetry": 0.06, "isotope": "2H", "quadrupole_coupling_size_MHz": 0.19, "highest_NQR_line_MHz": 0.145}, "Cd": {"Vzz_1e21_V_per_m2": 7.84, "asymmetry": 0.42}, "C1": {"Vzz_1e21_V_per_m2": 2.42, "asymmetry": 0.76}, "C2": {"Vzz_1e21_V_per_m2": 3.15, "asymmetry": 0.17}, "C3": {"Vzz_1e21_V_per_m2": 3.15, "asymmetry": 0.79}, "C4": {"Vzz_1e21_V_per_m2": 3.85, "asymmetry": 0.08}, "C5": {"Vzz_1e21_V_per_m2": 3.26, "asymmetry": 0.07}, "Cl": {"Vzz_1e21_V_per_m2": -6.42, "asymmetry": 0.69, "Vzz_axis": "at 89° to its shortest bond (to Cd)", "isotope": "35Cl", "quadrupole_coupling_size_MHz": 12.7, "highest_NQR_line_MHz": 6.82}}}, "structure": {"cell": {"a": 16.997, "b": 9.243, "c": 7.008, "beta": 108.8}, "sites": [["N", "8f", 0.0759, 0.1992, 0.393], ["H", "8f", 0.06, 0.1622, 0.8339], ["H", "8f", 0.1754, 0.3131, 0.5744], ["H", "8f", 0.2023, 0.1497, 0.0667], ["H", "8f", 0.2355, 0.4075, 0.3079], ["Cd", "4e", 0, 0.4075, 0.25], ["C", "8f", 0.0426, 0.0701, 0.3233], ["C", "8f", 0.0868, 0.0577, 0.8868], ["C", "8f", 0.1531, 0.2054, 0.5221], ["C", "8f", 0.1674, 0.0506, 0.0187], ["C", "8f", 0.2019, 0.0832, 0.5873], ["Cl", "8f", 0.0968, 0.4194, 0.0073]], "relaxed_in": "r²SCAN+rVV10", "starting_structure": "a measured one from the Crystallography Open Database"}, "ground_state": {"method": "r²SCAN+rVV10", "program": "dft", "energy_above_hull_meV_per_atom": 192, "magnetic_order": "none"}, "notes_on_the_results": {"notes": ["By Löwdin's projections, Cl's p orbital along the axis of Vzz holds 1.96 electrons, and the two across it 1.88 each on average. These counts move charge from anions to cations, so they compare only between sites with like neighbours, and to about 0.03 electron. In our tests an imbalance of under 0.2 electron followed the gradient poorly."]}, "run_times": {"this_property": ["r²SCAN+rVV10 single point with electric field gradients (46 atoms, 80 k-points): 15 s on 16 vCPUs (AMD EPYC).", "r²SCAN+rVV10 single point (46 atoms, 80 k-points): 23 s on 16 vCPUs (AMD EPYC).", "Together these used 10 vCPU-minutes."]}}